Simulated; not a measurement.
{"formula": "Mg2V2O7", "space_group": "P-1", "property": "point defect", "of": {"defect": "Li on Mg's site", "site": ["Mg", "2i", 0.012, 0.2896, 0.084]}, "method": {"name": "HSE06 supercell at one k-point, with the atoms relaxed from where r²SCAN left them after a search in PBEsol, and corrected for its size, with r²SCAN's changes of energy in a larger supercell of 176 atoms", "program": "VASP 6.6.1, with our DFT code for the band gap and the permittivities, and pydefect 0.10.1 for the correction", "known_error": "Only two deep acceptors' levels were checked, which were 0.06 and 0.13 eV deeper than measured; it binds localised holes less deeply than our study in r²SCAN, by up to 2 eV in the widest gaps; those tests had no larger supercell and no relaxation in the hybrid."}, "notes": ["This Li has no valence electron left to give once the defect's charge is −1, so at +3 the further holes are on the host's atoms. Only the nearest neighbours are listed, so longer bonds may be left out. An element's sites are numbered in the order in which the structure lists them.", "The remaining notes are on the crystal's structure and ground state.", "A real form can lie above another if it is made at high pressure or temperature. DFT can also misrank two forms, as r²SCAN puts rutile above anatase, and hcp Co above bcc.", "In our tests on thirteen oxides of pentavalent V, the gap in r²SCAN was from 13% narrower than the measured one to 30% wider, and more often wider."], "caution": "Some of these results are doubtful; see the notes after them.", "structure": {"cell": {"a": 4.93, "b": 5.407, "c": 10.593, "alpha": 101.01, "beta": 102.38, "gamma": 98.56}, "sites": [["Mg", "2i", 0.012, 0.2896, 0.084], ["Mg", "2i", 0.0738, 0.2869, 0.5832], ["V", "2i", 0.3575, 0.2905, 0.8634], ["V", "2i", 0.4621, 0.1524, 0.3598], ["O", "2i", 0.1325, 0.4599, 0.7863], ["O", "2i", 0.1925, 0.0784, 0.933], ["O", "2i", 0.2095, 0.0543, 0.4379], ["O", "2i", 0.2642, 0.6147, 0.5402], ["O", "2i", 0.2929, 0.5813, 0.0449], ["O", "2i", 0.317, 0.2636, 0.2345], ["O", "2i", 0.3981, 0.1193, 0.7096]], "relaxed_in": "r²SCAN", "starting_structure": "a measured one from the Crystallography Open Database"}, "values": {"host_band_gap_eV": 4.52, "stable_charges": [3, 2, -1], "further_charges_may_be_stable": true, "transition_levels": [{"charges": "+3/+2", "above_valence_band_eV": 0.38, "below_conduction_band_eV": 4.14}, {"charges": "+2/-1", "above_valence_band_eV": 1.29, "below_conduction_band_eV": 3.22}]}, "ground_state": {"method": "r²SCAN", "program": "our DFT code", "energy_above_hull_meV_per_atom": 9, "magnetic_order": "none"}, "notes_on_the_results": {"notes": ["Charges from +3 to −1 were calculated, in a supercell of 88 atoms whose images lie 10.5 Å apart. There, at one mean-value k-point, away from Γ, VASP relaxed 105 defect structures with PBEsol, and then, with r²SCAN, the best at each charge that the defect held. A relaxation stops, often at its first step in the second functional, once it is predicted to gain under 4 meV more in the first or 8 meV in the second, and that gain is counted. One that runs out of steps may have up to 50 meV left. The size correction (after Kumagai and Oba) uses a static permittivity of 7.6 to 18.7 by axis. Each of two sites of Mg had its own search through the charges. The numbers here are for the site Mg1, on which the defect costs least in r²SCAN, to within 0.05 eV, at a charge of +1.", "VASP then relaxed the perfect cell and six of the defect's structures in HSE06, on the same lattice. The perfect cell's atoms moved by up to 0.06 Å, which gained 0.28 eV, and the defect's structures were given the same moves beforehand. The valence-band top is the perfect cell's highest level, moved by r²SCAN's step from its k-point to the true top. The gap of 4.52 eV is HSE06's by our DFT code on r²SCAN's structure, plus the 0.20 eV by which relaxing widened it at the cell's k-point.", "With r²SCAN, VASP also relaxed the states that are stable or nearly so in a larger supercell, of 176 atoms whose images lie 13.2 Å apart, and corrected them likewise. That changed their energies by +0.28 eV at +3, +0.09 eV at +2, +0.12 eV at +1, +0.04 eV at 0 and +0.02 eV at −1. HSE06 wasn't run in that cell, and its energies at those charges are given the same changes. A still larger cell might move a level by up to as much again, either way.", "As the Fermi level rises through the gap, the defect's charge goes from +3 to +2, then −1. (+3/+2) lies 0.38 eV above the valence-band top and 4.14 eV below the conduction-band bottom. (+2/−1) lies 1.29 eV above the valence-band top and 3.22 eV below the conduction-band bottom. It takes more than one electron at once (negative U), and there the charge +1 lies 0.02 eV higher and 0 lies 0.45 eV higher.", "Counting from the valence-band top, the study from r²SCAN's energies, in HSE06's gap of 4.32 eV on r²SCAN's structure, has (+3/+2) at 0.12 eV; (+2/+1) at 1.12 eV; (+1/0) at 1.15 eV; (0/−1) at 1.16 eV. That study's energy at a charge of 0 isn't plain r²SCAN's, whose self-interaction tends to spread a carrier. The trapped hole's energy is taken from its orbital, as calculated in the same structure without that carrier.", "At a charge of −1, it has 5 O at 1.92 to 2.19 Å, where Mg had 6 O at 1.99 to 2.23 Å (of which 1 O is now 2.52 Å away). At a charge of +2, with one unpaired electron and 90% of the atoms' spin on two O, it has 5 O at 1.95 to 2.14 Å, where Mg had 6 O at 1.99 to 2.23 Å (of which 1 O is now 2.65 Å away), and lies 0.5 Å off the site, and 2 O atoms have moved 1.3 Å off their sites, and two O have formed a bond of 1.29 Å. At a charge of +3, it has 4 O at 1.93 to 2.26 Å, where Mg had 6 O at 1.99 to 2.23 Å (of which 2 O are now 2.50 to 2.92 Å away), and one O atom has moved 2.1 Å off its site, and two O have formed a bond of 1.42 Å.", "The defect's own relaxation in HSE06 gained 0.15 eV at +3, 0.12 eV at +2, 0.09 eV at +1, 0.49 eV at 0 and 0.01 eV at −1. With self-interaction taken out, the study in r²SCAN traps a hole 1.16 eV from the valence-band top, at a charge of 0. Methods can differ by half an eV or more on such a carrier, even on one structure.", "The following capture's numbers are only for information, and aren't settled, since one of its two states isn't counted as stable. At a charge of 0 the defect can capture an electron from the conduction-band bottom, which frees 3.68 eV. The atoms then move, by 2.5 amu^½ Å in mass-weighted distance, and give 1.21 eV to phonons, so the emission peaks at 2.47 eV. Of that relaxation, 0.28 eV is the correction for the cell's size, mostly for the ions' polarisation beyond it. The motion and its forces are only those within the cell. By the forces that set off that motion, the phonons' mean energy is 69 meV, and so the Huang–Rhys factor is 18. That makes the band 0.68 eV wide at half its height in the cold, and 0.73 eV at 300 K. The two states' parabolas cross 1.3 eV up, which is the classical barrier to capture without light. Any error in HSE06's gap passes into these energies. This capture is at the level (0/−1), 0.84 eV above the valence-band top and 3.68 eV below the conduction-band bottom. That isn't among the levels above, since the state at a charge of 0 misses being stable by 0.45 eV where it comes nearest. In that state, with one unpaired electron and 90% of the atoms' spin on two O and one V, it has 5 O at 1.98 to 2.18 Å, where Mg had 6 O at 1.99 to 2.23 Å (of which 1 O is now 2.57 Å away).", "At a charge of +3 at least one starting structure didn't settle, or rearranged the whole cell, and is left out.", "The levels on the other site are only for information, and are from r²SCAN's energies in the first supercell, counted from HSE06's valence-band top. On Mg2 it costs 0.03 eV more in mid-gap, and has (+3/+2) at 0.11 eV; (+2/0) at 1.00 eV; (0/−1) at 1.18 eV.", "In the study in r²SCAN, the last hole at a charge of +3 is bound hardly more deeply, if at all, than one that traps itself in the perfect crystal, which gains 0.74 eV with its self-interaction avoided. So it may belong or pass to the host, and that charge may not be stable. In such a compound of V, HSE06's gap may be too wide as well as too narrow, and the levels' depths err with it.", "The remaining notes are on the crystal's structure and ground state.", "The crystal lies 9 meV per atom above another structure of this formula, a measured one (COD 9009746) in space group P2_1/c."]}, "run_times": {"this_property": ["Our DFT code, r²SCAN single point (22 atoms, 40 k-points): 23 s on 4 vCPUs (Intel Xeon).", "Our DFT code, HSE06 single point with band energies (22 atoms, 24 k-points, bands at 5 k-points): 97 s on 16 vCPUs (AMD EPYC).", "Our DFT code, r²SCAN single point with band energies (22 atoms, 84 k-points, bands at 4 k-points): 7 s on 16 vCPUs (AMD EPYC).", "Our DFT code, r²SCAN DFPT Γ-point phonons, permittivity and Born charges with their ground state (22 atoms, 40 k-points, further k-points of its own for the field's response): 5 s on one H100 GPU.", "pydefect, finite-size charge corrections, 135 runs: 2 to 5 s each on 4 vCPUs (AMD EPYC), summing to 5.5 min.", "Its runs, timed or not, include those on the perfect crystal, and the semilocal search for the defect's structures."]}}